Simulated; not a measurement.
{"formula": "RhPd5In2", "space_group": "Pbam", "property": "relaxed structure and formation energy", "method": {"name": "r²SCAN", "program": "dft", "known_error": "On alloys and other crystals with few anions or none in our tests, it missed measured formation enthalpies by 0.05 eV per atom and volumes by 1.5% on average. Its competing phases and elements may have used any of our builds. Put on one zero, their energies agreed within 0.13 meV per atom in nine of ten, but about one magnetic run in fifty ended in another state."}, "notes": ["A learned potential took the relaxation's first steps, and DFT finished it. No distortion of lower symmetry was looked for, except any that an order of spins or orbitals brings, so the crystal may be unstable against one.", "The hull is built from a list of measured and predicted phases of these elements, in the same method. Most of those were relaxed by a learned potential and then loosely by DFT, which in a few left the potential's cell as it was.", "In our tests the cohesive energies of 22 transition metals missed by 0.4 eV per atom on average, and a compound carries its elements' errors in proportion.", "The states at the Fermi level are averaged over about 0.1 eV.", "A label such as Pd1 counts that element's sites, in the structure's order.", "The formation energy is relative to fcc Rh, fcc Pd (ferromagnetic in r²SCAN, unlike the real metal; the moments lower that metal by about 10 meV per Pd atom) and tetragonal In.", "Our list of phases has no other structure of this formula, so none was compared."], "structure": {"cell": {"a": 5.664, "b": 11.343, "c": 3.944}, "sites": [["Rh", "2a", 0, 0, 0], ["Pd", "2c", 0, 0.5, 0], ["Pd", "4g", 0.0009, 0.2497, 0], ["Pd", "4h", 0.2473, 0.1234, 0.5], ["In", "4h", 0.2493, 0.8752, 0.5]], "relaxed_in": "r²SCAN", "before_relaxation": {"source": "a calculated one from the Alexandria database", "space_group": "Pbam", "cell": {"a": 5.728, "b": 11.448, "c": 3.973}, "sites": [["Rh", "2a", 0, 0, 0], ["Pd", "2c", 0, 0.5, 0], ["Pd", "4g", 0.002, 0.2497, 0], ["Pd", "4h", 0.2489, 0.1239, 0.5], ["In", "4h", 0.2486, 0.8754, 0.5]]}}, "values": {"formation_energy_eV_per_atom": -0.388, "energy_above_hull_meV_per_atom": 76, "cohesive_energy_eV_per_atom": 4.23, "band_gap_eV": 0.0, "states_at_fermi_level_per_eV_per_atom": 0.91, "unenhanced_sommerfeld_coefficient_mJ_per_K2_per_mol_of_atoms": 2.13, "density_g_per_cm3": 11.33, "volume_Å3_per_atom": 15.84, "magnetic_order": "none", "dimensions_of_bonding": 3, "is_polar": false, "nearest_neighbours_Å": {"Rh–Pd": 2.79, "Pd–Pd": 2.81, "Rh–In": 2.81}, "neighbours": {"Rh": "8 Pd (4 at 2.79 and 4 at 2.83 Å) and 4 In at 2.81 Å [cuboctahedron]", "Pd1": "6 Pd (4 at 2.81 and 2 at 2.84 Å), 4 In at 2.81 Å and 2 Rh at 2.83 Å [cuboctahedron]", "Pd2": "7 Pd (2 at 2.81, 4 at 2.83 and 1 at 2.84 Å), 4 In at 2.81 Å and 1 Rh at 2.83 Å [cuboctahedron]", "Pd3": "2 Rh at 2.79 Å, 6 Pd (4 at 2.81 and 2 at 2.83 Å) and 4 In at 2.81 to 2.86 Å [cuboctahedron]", "In": "2 Rh at 2.81 Å and 10 Pd at 2.81 to 2.86 Å [cuboctahedron]"}, "shortest_distances_of_other_pairs_Å": {"Rh–Rh": 3.94, "In–In": 3.94}, "lowest_mixture_of_other_formulas": [{"formula": "Pd3In", "space_group": "I4/mmm", "share_of_atoms": 0.5, "formation_energy_eV_per_atom": -0.503, "structure_is_from": "the Materials Project"}, {"formula": "Pd2In", "space_group": "Pnma", "share_of_atoms": 0.375, "formation_energy_eV_per_atom": -0.566, "structure_is_from": "the Materials Project"}, {"formula": "Rh", "share_of_atoms": 0.125}], "energy_above_that_mixture_meV_per_atom": 76}, "notes_on_the_results": {"notes": ["No lower state came from starting with parallel or opposed spins."]}, "run_times": {"relaxation_and_ground_state": ["The learned potential PET-MAD, first guess at the structure, which DFT may not use (16 atoms): 18 s on 4 vCPUs (AMD EPYC).", "r²SCAN single point, 4 runs (16 atoms): from 19 s (150 k-points, light settings) to 26 s (162 k-points, light settings) on 4 vCPUs, summing to 93 s.", "r²SCAN single point, 17 runs: from 7 s (16 atoms, 150 k-points, spin-polarised, light settings) to 2.2 min (32 atoms, 81 k-points, spin-polarised, light settings) on 16 vCPUs, summing to 11 min.", "r²SCAN relaxation, 2 runs (16 atoms): 20 s (160 k-points, 5 steps) and 33 s (324 k-points, 4 steps) on 16 vCPUs (Intel Xeon).", "r²SCAN single point with band energies (16 atoms, 180 k-points, bands at 153 k-points): 31 s on 16 vCPUs (Intel Xeon).", "Together these used 3.4 vCPU-hours."]}}